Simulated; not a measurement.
{"series": "Responses to fields and strains: Al0.83Sc0.17N with n Gd on cation sites, in a cell of 48 formula units, stress-free", "what_changes": "the number n", "about": "These values are gathered from the members' own records, and the series may have further members that aren't given here. A pair of members is compared in the methods that have both. The methods disagree on it if two put it in opposite orders, each by more than any stated margin, and it's otherwise too close to tell if one is within that margin. Signs are counted likewise. A percentage is null where the mean size is within the margin. Agreement between methods doesn't show that they're right.", "quantities": [{"quantity": "the wurtzite phase's static permittivity along c", "methods_and_checks": ["DFT, for one domain at 0 K, from structures that the learned potential PET-MAD proposed. Each functional has its own relaxations. Against measurements, the static permittivity of stress-free cells in r²SCAN+rVV10 had errors of −35 to +15% (9 values) in AlN and its alloys."], "members": [{"member": "n = 0 (Al40Sc8N48)", "r²SCAN+rVV10": 10.92, "r²SCAN": 10.94, "PBEsol": 11.66, "LDA": 11.41, "HSE06": 10.86}, {"member": "n = 1 (Al39Sc8GdN48)", "r²SCAN+rVV10": 11.02, "r²SCAN": 11.05, "PBEsol": 11.78, "LDA": 11.53, "HSE06": 10.95}, {"member": "n = 2 (Al38Sc8Gd2N48)", "r²SCAN+rVV10": 11.27, "r²SCAN": 11.31, "PBEsol": 12.04, "LDA": 11.8, "HSE06": 11.2}, {"member": "n = 4 (Al36Sc8Gd4N48)", "r²SCAN+rVV10": 12.19, "r²SCAN": 12.22, "PBEsol": 13.01, "LDA": 12.77, "HSE06": 12.1}, {"member": "n = 6 (Al34Sc8Gd6N48)", "r²SCAN+rVV10": 12.9, "r²SCAN": 12.92, "PBEsol": 13.76, "LDA": 13.53, "HSE06": 12.77}, {"member": "n = 8 (Al32Sc8Gd8N48)", "r²SCAN+rVV10": 12.98, "r²SCAN": 13.03, "PBEsol": 13.86, "LDA": 13.6, "HSE06": 12.85}], "agreement": {"margin": 0.05, "all methods": {"on_each_member's_sign": {"agree": 6, "disagree": 0}, "on_each_pair's_order": {"agree": 15, "disagree": 0}}, "r²SCAN against r²SCAN+rVV10": {"on_each_member's_sign": {"agree": 6, "disagree": 0}, "on_each_pair's_order": {"agree": 15, "disagree": 0}, "mean_difference": 0.0317, "mean_absolute_difference_as_percent_of_the_mean_size": 0.3, "mean_absolute_difference_in_changes_between_members_as_percent_of_their_mean_size": 1.2}, "PBEsol against r²SCAN+rVV10": {"on_each_member's_sign": {"agree": 6, "disagree": 0}, "on_each_pair's_order": {"agree": 15, "disagree": 0}, "mean_difference": 0.805, "mean_absolute_difference_as_percent_of_the_mean_size": 6.8, "mean_absolute_difference_in_changes_between_members_as_percent_of_their_mean_size": 6.2}, "LDA against r²SCAN+rVV10": {"on_each_member's_sign": {"agree": 6, "disagree": 0}, "on_each_pair's_order": {"agree": 15, "disagree": 0}, "mean_difference": 0.56, "mean_absolute_difference_as_percent_of_the_mean_size": 4.7, "mean_absolute_difference_in_changes_between_members_as_percent_of_their_mean_size": 6.4}, "HSE06 against r²SCAN+rVV10": {"on_each_member's_sign": {"agree": 6, "disagree": 0}, "on_each_pair's_order": {"agree": 15, "disagree": 0}, "mean_difference": -0.0917, "mean_absolute_difference_as_percent_of_the_mean_size": 0.8, "mean_absolute_difference_in_changes_between_members_as_percent_of_their_mean_size": 3.3}}}, {"quantity": "the wurtzite phase's e33, in C/m²", "methods_and_checks": ["DFT, for one domain at 0 K, from structures that the learned potential PET-MAD proposed. Each functional has its own relaxations. Against measurements, the constants e of stress-free cells in r²SCAN+rVV10 had errors of −13 to +24% (14 values) in AlN and its alloys."], "members": [{"member": "n = 0 (Al40Sc8N48)", "r²SCAN+rVV10": 1.99, "r²SCAN": 1.92, "PBEsol": 2.08, "LDA": 2.18, "HSE06": 2.01}, {"member": "n = 1 (Al39Sc8GdN48)", "r²SCAN+rVV10": 1.93, "r²SCAN": 1.86, "PBEsol": 2.02, "LDA": 2.12, "HSE06": 1.95}, {"member": "n = 2 (Al38Sc8Gd2N48)", "r²SCAN+rVV10": 1.91, "r²SCAN": 1.84, "PBEsol": 2.01, "LDA": 2.11, "HSE06": 1.93}, {"member": "n = 4 (Al36Sc8Gd4N48)", "r²SCAN+rVV10": 2.09, "r²SCAN": 2.01, "PBEsol": 2.2, "LDA": 2.31, "HSE06": 2.1}, {"member": "n = 6 (Al34Sc8Gd6N48)", "r²SCAN+rVV10": 2.16, "r²SCAN": 2.08, "PBEsol": 2.29, "LDA": 2.4, "HSE06": 2.17}, {"member": "n = 8 (Al32Sc8Gd8N48)", "r²SCAN+rVV10": 2.07, "r²SCAN": 2.0, "PBEsol": 2.2, "LDA": 2.3, "HSE06": 2.08}], "agreement": {"margin": 0.015, "all methods": {"on_each_member's_sign": {"agree": 6, "disagree": 0}, "on_each_pair's_order": {"agree": 13, "disagree": 0, "too_close_to_tell": 2}}, "r²SCAN against r²SCAN+rVV10": {"on_each_member's_sign": {"agree": 6, "disagree": 0}, "on_each_pair's_order": {"agree": 14, "disagree": 0, "too_close_to_tell": 1}, "mean_difference": -0.0733, "mean_absolute_difference_as_percent_of_the_mean_size": 3.6, "mean_absolute_difference_in_changes_between_members_as_percent_of_their_mean_size": 4.4}, "PBEsol against r²SCAN+rVV10": {"on_each_member's_sign": {"agree": 6, "disagree": 0}, "on_each_pair's_order": {"agree": 13, "disagree": 0, "too_close_to_tell": 2}, "mean_difference": 0.108, "mean_absolute_difference_as_percent_of_the_mean_size": 5.3, "mean_absolute_difference_in_changes_between_members_as_percent_of_their_mean_size": 18.2}, "LDA against r²SCAN+rVV10": {"on_each_member's_sign": {"agree": 6, "disagree": 0}, "on_each_pair's_order": {"agree": 13, "disagree": 0, "too_close_to_tell": 2}, "mean_difference": 0.212, "mean_absolute_difference_as_percent_of_the_mean_size": 10.5, "mean_absolute_difference_in_changes_between_members_as_percent_of_their_mean_size": 21.5}, "HSE06 against r²SCAN+rVV10": {"on_each_member's_sign": {"agree": 6, "disagree": 0}, "on_each_pair's_order": {"agree": 15, "disagree": 0}, "mean_difference": 0.015, "mean_absolute_difference_as_percent_of_the_mean_size": 0.7, "mean_absolute_difference_in_changes_between_members_as_percent_of_their_mean_size": 5.0}}}, {"quantity": "the wurtzite phase's d33 with its plane clamped, in pm/V", "methods_and_checks": ["DFT, for one domain at 0 K, from structures that the learned potential PET-MAD proposed. Each functional has its own relaxations. Against measurements, the constants d of stress-free cells in r²SCAN+rVV10 had errors of −22 to +28% (9 values) in AlN and its alloys."], "members": [{"member": "n = 0 (Al40Sc8N48)", "r²SCAN+rVV10": 6.98, "r²SCAN": 6.71, "PBEsol": 7.99, "LDA": 8.1, "HSE06": 7.11}, {"member": "n = 1 (Al39Sc8GdN48)", "r²SCAN+rVV10": 6.86, "r²SCAN": 6.6, "PBEsol": 7.89, "LDA": 8.01, "HSE06": 6.99}, {"member": "n = 2 (Al38Sc8Gd2N48)", "r²SCAN+rVV10": 6.9, "r²SCAN": 6.63, "PBEsol": 7.98, "LDA": 8.1, "HSE06": 7.06}, {"member": "n = 4 (Al36Sc8Gd4N48)", "r²SCAN+rVV10": 8.21, "r²SCAN": 7.89, "PBEsol": 9.56, "LDA": 9.68, "HSE06": 8.37}, {"member": "n = 6 (Al34Sc8Gd6N48)", "r²SCAN+rVV10": 9.16, "r²SCAN": 8.76, "PBEsol": 10.68, "LDA": 10.87, "HSE06": 9.25}, {"member": "n = 8 (Al32Sc8Gd8N48)", "r²SCAN+rVV10": 8.91, "r²SCAN": 8.56, "PBEsol": 10.46, "LDA": 10.55, "HSE06": 9.04}], "agreement": {"margin": 0.05, "all methods": {"on_each_member's_sign": {"agree": 6, "disagree": 0}, "on_each_pair's_order": {"agree": 13, "disagree": 0, "too_close_to_tell": 2}}, "r²SCAN against r²SCAN+rVV10": {"on_each_member's_sign": {"agree": 6, "disagree": 0}, "on_each_pair's_order": {"agree": 14, "disagree": 0, "too_close_to_tell": 1}, "mean_difference": -0.312, "mean_absolute_difference_as_percent_of_the_mean_size": 4.0, "mean_absolute_difference_in_changes_between_members_as_percent_of_their_mean_size": 5.3}, "PBEsol against r²SCAN+rVV10": {"on_each_member's_sign": {"agree": 6, "disagree": 0}, "on_each_pair's_order": {"agree": 13, "disagree": 0, "too_close_to_tell": 2}, "mean_difference": 1.26, "mean_absolute_difference_as_percent_of_the_mean_size": 16.0, "mean_absolute_difference_in_changes_between_members_as_percent_of_their_mean_size": 23.7}, "LDA against r²SCAN+rVV10": {"on_each_member's_sign": {"agree": 6, "disagree": 0}, "on_each_pair's_order": {"agree": 13, "disagree": 0, "too_close_to_tell": 2}, "mean_difference": 1.38, "mean_absolute_difference_as_percent_of_the_mean_size": 17.6, "mean_absolute_difference_in_changes_between_members_as_percent_of_their_mean_size": 25.0}, "HSE06 against r²SCAN+rVV10": {"on_each_member's_sign": {"agree": 6, "disagree": 0}, "on_each_pair's_order": {"agree": 13, "disagree": 0, "too_close_to_tell": 2}, "mean_difference": 0.133, "mean_absolute_difference_as_percent_of_the_mean_size": 1.7, "mean_absolute_difference_in_changes_between_members_as_percent_of_their_mean_size": 2.3}}}, {"quantity": "the wurtzite phase's thickness coupling kt², in %", "methods_and_checks": ["DFT, for one domain at 0 K, from structures that the learned potential PET-MAD proposed. Each functional has its own relaxations. Against measurements, the coupling of stress-free cells in r²SCAN+rVV10 had errors of −4 to +94% (7 values) in AlN and its alloys."], "members": [{"member": "n = 0 (Al40Sc8N48)", "r²SCAN+rVV10": 12.6, "r²SCAN": 11.8, "PBEsol": 13.8, "LDA": 14.9, "HSE06": 12.9}, {"member": "n = 1 (Al39Sc8GdN48)", "r²SCAN+rVV10": 11.9, "r²SCAN": 11.2, "PBEsol": 13.3, "LDA": 14.3, "HSE06": 12.3}, {"member": "n = 2 (Al38Sc8Gd2N48)", "r²SCAN+rVV10": 11.7, "r²SCAN": 10.9, "PBEsol": 13.1, "LDA": 14.1, "HSE06": 12.1}, {"member": "n = 4 (Al36Sc8Gd4N48)", "r²SCAN+rVV10": 13.7, "r²SCAN": 12.8, "PBEsol": 15.5, "LDA": 16.5, "HSE06": 14.1}, {"member": "n = 6 (Al34Sc8Gd6N48)", "r²SCAN+rVV10": 14.8, "r²SCAN": 13.7, "PBEsol": 16.7, "LDA": 17.9, "HSE06": 15.1}, {"member": "n = 8 (Al32Sc8Gd8N48)", "r²SCAN+rVV10": 13.8, "r²SCAN": 12.9, "PBEsol": 15.8, "LDA": 16.8, "HSE06": 14.2}], "agreement": {"margin": 0.15, "all methods": {"on_each_member's_sign": {"agree": 6, "disagree": 0}, "on_each_pair's_order": {"agree": 14, "disagree": 0, "too_close_to_tell": 1}}, "r²SCAN against r²SCAN+rVV10": {"on_each_member's_sign": {"agree": 6, "disagree": 0}, "on_each_pair's_order": {"agree": 14, "disagree": 0, "too_close_to_tell": 1}, "mean_difference": -0.867, "mean_absolute_difference_as_percent_of_the_mean_size": 6.6, "mean_absolute_difference_in_changes_between_members_as_percent_of_their_mean_size": 10.8}, "PBEsol against r²SCAN+rVV10": {"on_each_member's_sign": {"agree": 6, "disagree": 0}, "on_each_pair's_order": {"agree": 14, "disagree": 0, "too_close_to_tell": 1}, "mean_difference": 1.62, "mean_absolute_difference_as_percent_of_the_mean_size": 12.4, "mean_absolute_difference_in_changes_between_members_as_percent_of_their_mean_size": 26.5}, "LDA against r²SCAN+rVV10": {"on_each_member's_sign": {"agree": 6, "disagree": 0}, "on_each_pair's_order": {"agree": 14, "disagree": 0, "too_close_to_tell": 1}, "mean_difference": 2.67, "mean_absolute_difference_as_percent_of_the_mean_size": 20.4, "mean_absolute_difference_in_changes_between_members_as_percent_of_their_mean_size": 27.8}, "HSE06 against r²SCAN+rVV10": {"on_each_member's_sign": {"agree": 6, "disagree": 0}, "on_each_pair's_order": {"agree": 14, "disagree": 0, "too_close_to_tell": 1}, "mean_difference": 0.367, "mean_absolute_difference_as_percent_of_the_mean_size": 2.8, "mean_absolute_difference_in_changes_between_members_as_percent_of_their_mean_size": 3.6}}}, {"quantity": "the wurtzite phase's C33, in GPa", "methods_and_checks": ["DFT, for one domain at 0 K, from structures that the learned potential PET-MAD proposed. Each functional has its own relaxations. Against measurements, the stiffness of stress-free cells in r²SCAN+rVV10 had errors of −16 to +14% (19 values) in AlN and its alloys."], "members": [{"member": "n = 0 (Al40Sc8N48)", "r²SCAN+rVV10": 285.0, "r²SCAN": 287.0, "PBEsol": 260.0, "LDA": 269.0, "HSE06": 283.0}, {"member": "n = 1 (Al39Sc8GdN48)", "r²SCAN+rVV10": 281.0, "r²SCAN": 282.0, "PBEsol": 256.0, "LDA": 265.0, "HSE06": 279.0}, {"member": "n = 2 (Al38Sc8Gd2N48)", "r²SCAN+rVV10": 277.0, "r²SCAN": 278.0, "PBEsol": 252.0, "LDA": 261.0, "HSE06": 274.0}, {"member": "n = 4 (Al36Sc8Gd4N48)", "r²SCAN+rVV10": 254.0, "r²SCAN": 255.0, "PBEsol": 230.0, "LDA": 239.0, "HSE06": 251.0}, {"member": "n = 6 (Al34Sc8Gd6N48)", "r²SCAN+rVV10": 236.0, "r²SCAN": 237.0, "PBEsol": 214.0, "LDA": 221.0, "HSE06": 234.0}, {"member": "n = 8 (Al32Sc8Gd8N48)", "r²SCAN+rVV10": 232.0, "r²SCAN": 233.0, "PBEsol": 210.0, "LDA": 218.0, "HSE06": 230.0}], "agreement": {"margin": 1.5, "all methods": {"on_each_member's_sign": {"agree": 6, "disagree": 0}, "on_each_pair's_order": {"agree": 15, "disagree": 0}}, "r²SCAN against r²SCAN+rVV10": {"on_each_member's_sign": {"agree": 6, "disagree": 0}, "on_each_pair's_order": {"agree": 15, "disagree": 0}, "mean_difference": 1.17, "mean_absolute_difference_as_percent_of_the_mean_size": 0.4, "mean_absolute_difference_in_changes_between_members_as_percent_of_their_mean_size": 1.2}, "PBEsol against r²SCAN+rVV10": {"on_each_member's_sign": {"agree": 6, "disagree": 0}, "on_each_pair's_order": {"agree": 15, "disagree": 0}, "mean_difference": -23.8, "mean_absolute_difference_as_percent_of_the_mean_size": 9.1, "mean_absolute_difference_in_changes_between_members_as_percent_of_their_mean_size": 5.9}, "LDA against r²SCAN+rVV10": {"on_each_member's_sign": {"agree": 6, "disagree": 0}, "on_each_pair's_order": {"agree": 15, "disagree": 0}, "mean_difference": -15.3, "mean_absolute_difference_as_percent_of_the_mean_size": 5.9, "mean_absolute_difference_in_changes_between_members_as_percent_of_their_mean_size": 3.3}, "HSE06 against r²SCAN+rVV10": {"on_each_member's_sign": {"agree": 6, "disagree": 0}, "on_each_pair's_order": {"agree": 15, "disagree": 0}, "mean_difference": -2.33, "mean_absolute_difference_as_percent_of_the_mean_size": 0.9, "mean_absolute_difference_in_changes_between_members_as_percent_of_their_mean_size": 1.9}}}]}